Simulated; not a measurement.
{"formula": "Cd2TeSe", "space_group": "I-42d", "property": "electronic permittivity and Born charges", "method": {"name": "HSE06 perturbation theory, with the ions held, on the structure from r²SCAN+rVV10", "program": "dft", "known_error": "In our tests of HSE06 on 19 crystals without moments, the electronic permittivity was typically 2% from the measured one, and at worst 35% too low."}, "notes": ["Those differ slightly, which adds to the error of any difference between the runs, and can by itself fail a check.", "The structure's stability wasn't tested in HSE06.", "The values leave out spin–orbit coupling.", "The remaining notes are on the crystal's structure and ground state.", "Without spin–orbit coupling, a narrow gap in r²SCAN+rVV10 of a compound of Sb, Te, Hg or Tl can be too wide as well as too narrow.", "With spin–orbit coupling a gap in r²SCAN+rVV10 is usually too narrow, so it needn't be nearer the real one than the gap without."], "caution": "Some of these results are doubtful; see the notes after them.", "structure": {"cell": {"a": 6.308, "c": 12.609}, "sites": [["Cd", "8d", 0.2721, 0.25, 0.125], ["Te", "4a", 0, 0, 0], ["Se", "4b", 0, 0, 0.5]], "relaxed_in": "r²SCAN+rVV10", "starting_structure": "a calculated one from the Alexandria database"}, "values": {"electronic_permittivity": null, "refractive_index": null, "principal_refractive_indices": null, "birefringence": null, "reflectance_below_the_gap": null, "electronic_polarisability_Å3_per_formula_unit": null, "electronic_permittivity_tensor": null, "born_charges_e": null}, "ground_state": {"method": "r²SCAN+rVV10", "program": "dft", "energy_above_hull_meV_per_atom": 7, "magnetic_order": "none"}, "notes_on_the_results": {"notes": ["The numbers that follow are only as calculated, and are too unsure to count as results. The response to a field didn't converge with the k-points of our usual mesh, and a run on a finer one gave no result.", "Electronic permittivity ε∞, with the ions held: 6.31 in the plane of a and b and 6.34 along c, with a mean of 6.32. Well below the gap and above the vibrations, the mean gives a refractive index of 2.514, and the birefringence is 0.006, with the higher index for a field along c.", "Born charges in e, as means over directions: Cd +2.24, Te −2.05, Se −2.42.", "Where the gap without exact exchange is narrow or closed, as it is here, HSE06's electronic permittivity can be far off."]}, "run_times": {"this_property": ["HSE06 single point (8 atoms, 32 k-points): 26 s on 16 vCPUs (AMD EPYC).", "HSE06 DFPT permittivity and Born charges with their ground state (8 atoms, 32 k-points): 7.6 min on 32 vCPUs (AMD EPYC).", "r²SCAN DFPT permittivity and Born charges with their ground state (8 atoms, 32 k-points): 3.5 min on 4 vCPUs (AMD EPYC).", "r²SCAN DFPT permittivity and Born charges with their ground state (8 atoms, 5×5×5 k-mesh, 7×7×7 k-mesh for the density and further k-points of its own for the field's response): 1.8 min on 16 vCPUs (AMD EPYC).", "HSE06 DFPT permittivity and Born charges with their ground state, unfinished (8 atoms, 147 k-points): 10 h on 32 vCPUs (Intel Xeon).", "Together these used 325 vCPU-hours."]}}